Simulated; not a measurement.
{"material": "amorphous Tb₂Zr₂O₇ on GaN", "family": "amorphous insulators on GaN and silicon carbide", "design": {"channel": "GaN", "host": "Zr", "guest": "Tb", "share": 0.5, "nitrogen": 0}, "what": "one periodic stack of partly crystallised Tb₂Zr₂O₇ and GaN(0001), with two interfaces", "formula": "Ga120Tb18Zr18H18N120O72", "method": "Quenched from the melt with the learned potential PET-MAD, and partly relaxed in r²SCAN (our DFT code) with the channel's inner planes held. The barriers use this stack's line-up, HSE06 edges for the channel, and dielectric-dependent PBE0 edges for the vibrating glass. The channel is two mirrored halves, whose backs are capped with hydrogen and face each other across a gap.", "check_against_measurements": {"summary": "Barriers for holes were compared with 18 photoemission values from three groups, mostly of simple oxides on GaN. A change of insulator within one group's values was 0.63 eV off, against 1.03 eV for predicting no change, but among the metal oxides alone it was hardly better than predicting no change. Barriers for electrons failed the same check (1.6 eV off, no better than no change), and oxynitrides, the interface's own dipole and the other properties are unchecked.", "properties": {"barrier for holes": {"bar": "missed, with an error in a change of 0.63 eV, where 0.5 was allowed and predicting no change gives 1.03", "least_change_taken_as_resolved": "0.65 eV"}}, "failed": {"barrier for electrons": "an error in a change of 1.63 eV, against a bar of 0.50 and 1.60 for predicting no change"}}, "known_limit": "Against 12 measured cases on GaN and SiC, ten of this method's conduction edges were within about 0.8 eV, as often high as low. MgO's was about 3 eV too low, and that of an oxide of Al and Ti 1.5 eV too high. So a change in the barrier for electrons between insulators was no better than predicting none. Where our DFT code holds a lanthanide's 4f shell in the core, it uses pslibrary's PAW files with an added f projector. That projector was set by agreement with VASP, so a repeat in VASP isn't wholly independent.", "caveats": ["The learned potential treated Tb as Y. DFT has Tb with its 4f shell in the core, so the edges leave out any 4f levels.", "By our own rule, a cell is partly crystallised if its cations' strongest Bragg peak is over half a perfect crystal's. Glassy ones have 0.15 to 0.4 of it, and some lie between.", "The hybrid's gaps of these glasses can miss those of real films by about 2 eV either way. Silica's is 9.9 eV against a measured 8.9 (Afanas'ev and Stesmans, 2000), and MgO's barriers on GaN are 2.3 eV for holes and 0.1 for electrons, against a measured 1.2 and 2.8 (Supardan and colleagues, 2019)."], "against_photoemission": "This very pair wasn't compared. In the check's ZrO₂ on GaN, the insulator's conduction edge over the channel's valence edge is 0.32 eV below one group's measured value, and the barrier for holes is 0.75 eV above one group's measured value. This design may miss by another amount.", "quench_ps": 13.8, "partly_crystallised": true, "strongest_bragg_peak_of_the_cations": 0.528, "barriers_ev": {"electrons": 1.299, "holes": 1.284}, "r2scan_gap_at_one_k_point_ev": 2.429, "largest_force_left_ev_angstrom": 0.073, "structure_from_learned_potential": {"lattice_angstrom": [[9.567, 5.524, 0.0], [-9.567, 5.524, 0.0], [0.0, 0.0, 45.329]], "sites_fractional": [["Ga", 0.0027, 0.5022, 0.6212], ["Ga", 0.1652, 0.8387, 0.6173], ["Ga", 0.9993, 0.0075, 0.6172], ["Ga", 0.1672, 0.3343, 0.6187], ["Ga", 0.3298, 0.6701, 0.6193], ["Ga", 0.3425, 0.169, 0.6189], ["Ga", 0.5026, 0.5048, 0.6193], ["Ga", 0.6694, 0.8399, 0.6188], ["Ga", 0.4992, 0.0002, 0.6189], ["Ga", 0.6711, 0.3439, 0.6175], ["Ga", 0.8389, 0.675, 0.6202], ["Ga", 0.8277, 0.1713, 0.6186], ["N", 0.1645, 0.6696, 0.605], ["N", 0.3345, 0.0011, 0.604], ["N", 0.1728, 0.1695, 0.6052], ["N", 0.3349, 0.5043, 0.6056], ["N", 0.5001, 0.8346, 0.605], ["N", 0.5032, 0.3411, 0.6042], ["N", 0.6698, 0.6714, 0.6057], ["N", 0.8322, 0.0064, 0.604], ["N", 0.6621, 0.1716, 0.6045], ["N", 0.8403, 0.5087, 0.6055], ["N", 0.9987, 0.8393, 0.6042], ["N", 0.9994, 0.3343, 0.6052], ["Ga", 0.1661, 0.6664, 0.5619], ["Ga", 0.3338, 0.0003, 0.5614], ["Ga", 0.168, 0.1671, 0.5619], ["Ga", 0.3339, 0.5008, 0.5621], ["Ga", 0.4999, 0.8334, 0.5619], ["Ga", 0.5003, 0.3344, 0.5615], ["Ga", 0.6673, 0.6672, 0.5622], ["Ga", 0.8328, 0.0007, 0.5614], ["Ga", 0.6658, 0.167, 0.5616], ["Ga", 0.8352, 0.5018, 0.5621], ["Ga", 0.9994, 0.8336, 0.5614], ["Ga", 0.9997, 0.3335, 0.5621], ["N", 0.0, 0.5, 0.5476], ["N", 0.1667, 0.8333, 0.5476], ["N", 0.0, 0.0, 0.5476], ["N", 0.1667, 0.3333, 0.5476], ["N", 0.3333, 0.6667, 0.5476], ["N", 0.3333, 0.1667, 0.5476], ["N", 0.5, 0.5, 0.5476], ["N", 0.6667, 0.8333, 0.5476], ["N", 0.5, 0.0, 0.5476], ["N", 0.6667, 0.3333, 0.5476], ["N", 0.8333, 0.6667, 0.5476], ["N", 0.8333, 0.1667, 0.5476], ["Ga", 0.0, 0.5, 0.5044], ["Ga", 0.1667, 0.8333, 0.5044], ["Ga", 0.0, 0.0, 0.5044], ["Ga", 0.1667, 0.3333, 0.5044], ["Ga", 0.3333, 0.6667, 0.5044], ["Ga", 0.3333, 0.1667, 0.5044], ["Ga", 0.5, 0.5, 0.5044], ["Ga", 0.6667, 0.8333, 0.5044], ["Ga", 0.5, 0.0, 0.5044], ["Ga", 0.6667, 0.3333, 0.5044], ["Ga", 0.8333, 0.6667, 0.5044], ["Ga", 0.8333, 0.1667, 0.5044], ["N", 0.1667, 0.6667, 0.4903], ["N", 0.3333, 1.0, 0.4903], ["N", 0.1667, 0.1667, 0.4903], ["N", 0.3333, 0.5, 0.4903], ["N", 0.5, 0.8333, 0.4903], ["N", 0.5, 0.3333, 0.4903], ["N", 0.6667, 0.6667, 0.4903], ["N", 0.8333, 1.0, 0.4903], ["N", 0.6667, 0.1667, 0.4903], ["N", 0.8333, 0.5, 0.4903], ["N", 0.0, 0.8333, 0.4903], ["N", 1.0, 0.3333, 0.4903], ["Ga", 0.1667, 0.6667, 0.4471], ["Ga", 0.3333, 1.0, 0.4471], ["Ga", 0.1667, 0.1667, 0.4471], ["Ga", 0.3333, 0.5, 0.4471], ["Ga", 0.5, 0.8333, 0.4471], ["Ga", 0.5, 0.3333, 0.4471], ["Ga", 0.6667, 0.6667, 0.4471], ["Ga", 0.8333, 1.0, 0.4471], ["Ga", 0.6667, 0.1667, 0.4471], ["Ga", 0.8333, 0.5, 0.4471], ["Ga", 0.0, 0.8333, 0.4471], ["Ga", 1.0, 0.3333, 0.4471], ["N", 0.0, 0.5, 0.433], ["N", 0.1667, 0.8333, 0.433], ["N", 0.0, 0.0, 0.433], ["N", 0.1667, 0.3333, 0.433], ["N", 0.3333, 0.6667, 0.433], ["N", 0.3333, 0.1667, 0.433], ["N", 0.5, 0.5, 0.433], ["N", 0.6667, 0.8333, 0.433], ["N", 0.5, 0.0, 0.433], ["N", 0.6667, 0.3333, 0.433], ["N", 0.8333, 0.6667, 0.433], ["N", 0.8333, 0.1667, 0.433], ["Ga", 0.0, 0.5, 0.3898], ["Ga", 0.1667, 0.8333, 0.3898], ["Ga", 0.0, 0.0, 0.3898], ["Ga", 0.1667, 0.3333, 0.3898], ["Ga", 0.3333, 0.6667, 0.3898], ["Ga", 0.3333, 0.1667, 0.3898], ["Ga", 0.5, 0.5, 0.3898], ["Ga", 0.6667, 0.8333, 0.3898], ["Ga", 0.5, 0.0, 0.3898], ["Ga", 0.6667, 0.3333, 0.3898], ["Ga", 0.8333, 0.6667, 0.3898], ["Ga", 0.8333, 0.1667, 0.3898], ["N", 0.1667, 0.6667, 0.3757], ["N", 0.3333, 1.0, 0.3757], ["N", 0.1667, 0.1667, 0.3757], ["N", 0.3333, 0.5, 0.3757], ["N", 0.5, 0.8333, 0.3757], ["N", 0.5, 0.3333, 0.3757], ["N", 0.6667, 0.6667, 0.3757], ["N", 0.8333, 1.0, 0.3757], ["N", 0.6667, 0.1667, 0.3757], ["N", 0.8333, 0.5, 0.3757], ["N", 0.0, 0.8333, 0.3757], ["N", 1.0, 0.3333, 0.3757], ["H", 0.3333, 1.0, 0.3532], ["H", 0.1667, 0.1667, 0.3532], ["H", 0.3333, 0.5, 0.3532], ["H", 0.5, 0.8333, 0.3532], ["H", 0.6667, 0.6667, 0.3532], ["H", 0.6667, 0.1667, 0.3532], ["H", 0.8333, 0.5, 0.3532], ["H", 0.0, 0.8333, 0.3532], ["H", 1.0, 0.3333, 0.3532], ["Ga", 0.9964, 0.4978, 0.9998], ["Ga", 0.1661, 0.8324, 0.9998], ["Ga", 0.9983, 0.997, 0.9998], ["Ga", 0.1631, 0.3335, 0.0011], ["Ga", 0.3357, 0.6671, 0.998], ["Ga", 0.3326, 0.165, 0.9989], ["Ga", 0.4993, 0.4961, 0.0006], ["Ga", 0.6663, 0.8315, 0.0031], ["Ga", 0.4981, 0.9985, 0.998], ["Ga", 0.6678, 0.3316, 0.0007], ["Ga", 0.8335, 0.6648, 0.0], ["Ga", 0.8339, 0.1664, 0.0009], ["N", 0.1674, 0.6644, 0.0125], ["N", 0.3319, 0.9991, 0.0136], ["N", 0.1654, 0.1656, 0.0132], ["N", 0.3331, 0.5006, 0.0137], ["N", 0.4978, 0.833, 0.014], ["N", 0.4994, 0.3304, 0.0141], ["N", 0.6666, 0.6626, 0.0145], ["N", 0.8342, 0.9996, 0.0147], ["N", 0.6649, 0.1629, 0.0138], ["N", 0.8324, 0.4993, 0.0146], ["N", 0.9995, 0.8314, 0.0142], ["N", 0.9983, 0.334, 0.0151], ["Ga", 0.1671, 0.6663, 0.0565], ["Ga", 0.3335, 0.0002, 0.0567], ["Ga", 0.1668, 0.1663, 0.0568], ["Ga", 0.3335, 0.5009, 0.057], ["Ga", 0.4989, 0.8335, 0.0571], ["Ga", 0.4998, 0.3327, 0.0572], ["Ga", 0.667, 0.6656, 0.0576], ["Ga", 0.8342, 0.0005, 0.0576], ["Ga", 0.666, 0.1656, 0.057], ["Ga", 0.8333, 0.4999, 0.0574], ["Ga", 0.0, 0.833, 0.0572], ["Ga", 0.9997, 0.3336, 0.0576], ["N", 0.0, 0.5, 0.0714], ["N", 0.1667, 0.8333, 0.0714], ["N", 0.0, 0.0, 0.0714], ["N", 0.1667, 0.3333, 0.0714], ["N", 0.3333, 0.6667, 0.0714], ["N", 0.3333, 0.1667, 0.0714], ["N", 0.5, 0.5, 0.0714], ["N", 0.6667, 0.8333, 0.0714], ["N", 0.5, 0.0, 0.0714], ["N", 0.6667, 0.3333, 0.0714], ["N", 0.8333, 0.6667, 0.0714], ["N", 0.8333, 0.1667, 0.0714], ["Ga", 0.0, 0.5, 0.1146], ["Ga", 0.1667, 0.8333, 0.1146], ["Ga", 0.0, 0.0, 0.1146], ["Ga", 0.1667, 0.3333, 0.1146], ["Ga", 0.3333, 0.6667, 0.1146], ["Ga", 0.3333, 0.1667, 0.1146], ["Ga", 0.5, 0.5, 0.1146], ["Ga", 0.6667, 0.8333, 0.1146], ["Ga", 0.5, 0.0, 0.1146], ["Ga", 0.6667, 0.3333, 0.1146], ["Ga", 0.8333, 0.6667, 0.1146], ["Ga", 0.8333, 0.1667, 0.1146], ["N", 0.1667, 0.6667, 0.1287], ["N", 0.3333, 1.0, 0.1287], ["N", 0.1667, 0.1667, 0.1287], ["N", 0.3333, 0.5, 0.1287], ["N", 0.5, 0.8333, 0.1287], ["N", 0.5, 0.3333, 0.1287], ["N", 0.6667, 0.6667, 0.1287], ["N", 0.8333, 1.0, 0.1287], ["N", 0.6667, 0.1667, 0.1287], ["N", 0.8333, 0.5, 0.1287], ["N", 0.0, 0.8333, 0.1287], ["N", 1.0, 0.3333, 0.1287], ["Ga", 0.1667, 0.6667, 0.1719], ["Ga", 0.3333, 1.0, 0.1719], ["Ga", 0.1667, 0.1667, 0.1719], ["Ga", 0.3333, 0.5, 0.1719], ["Ga", 0.5, 0.8333, 0.1719], ["Ga", 0.5, 0.3333, 0.1719], ["Ga", 0.6667, 0.6667, 0.1719], ["Ga", 0.8333, 1.0, 0.1719], ["Ga", 0.6667, 0.1667, 0.1719], ["Ga", 0.8333, 0.5, 0.1719], ["Ga", 0.0, 0.8333, 0.1719], ["Ga", 1.0, 0.3333, 0.1719], ["N", 0.0, 0.5, 0.186], ["N", 0.1667, 0.8333, 0.186], ["N", 0.0, 0.0, 0.186], ["N", 0.1667, 0.3333, 0.186], ["N", 0.3333, 0.6667, 0.186], ["N", 0.3333, 0.1667, 0.186], ["N", 0.5, 0.5, 0.186], ["N", 0.6667, 0.8333, 0.186], ["N", 0.5, 0.0, 0.186], ["N", 0.6667, 0.3333, 0.186], ["N", 0.8333, 0.6667, 0.186], ["N", 0.8333, 0.1667, 0.186], ["Ga", 0.0, 0.5, 0.2292], ["Ga", 0.1667, 0.8333, 0.2292], ["Ga", 0.0, 0.0, 0.2292], ["Ga", 0.1667, 0.3333, 0.2292], ["Ga", 0.3333, 0.6667, 0.2292], ["Ga", 0.3333, 0.1667, 0.2292], ["Ga", 0.5, 0.5, 0.2292], ["Ga", 0.6667, 0.8333, 0.2292], ["Ga", 0.5, 0.0, 0.2292], ["Ga", 0.6667, 0.3333, 0.2292], ["Ga", 0.8333, 0.6667, 0.2292], ["Ga", 0.8333, 0.1667, 0.2292], ["N", 0.1667, 0.6667, 0.2433], ["N", 0.3333, 1.0, 0.2433], ["N", 0.1667, 0.1667, 0.2433], ["N", 0.3333, 0.5, 0.2433], ["N", 0.5, 0.8333, 0.2433], ["N", 0.5, 0.3333, 0.2433], ["N", 0.6667, 0.6667, 0.2433], ["N", 0.8333, 1.0, 0.2433], ["N", 0.6667, 0.1667, 0.2433], ["N", 0.8333, 0.5, 0.2433], ["N", 0.0, 0.8333, 0.2433], ["N", 1.0, 0.3333, 0.2433], ["H", 0.3333, 1.0, 0.2658], ["H", 0.1667, 0.1667, 0.2658], ["H", 0.3333, 0.5, 0.2658], ["H", 0.5, 0.8333, 0.2658], ["H", 0.6667, 0.6667, 0.2658], ["H", 0.6667, 0.1667, 0.2658], ["H", 0.8333, 0.5, 0.2658], ["H", 0.0, 0.8333, 0.2658], ["H", 1.0, 0.3333, 0.2658], ["O", 0.761, 0.1604, 0.847], ["O", 0.9774, 0.808, 0.8374], ["Tb", 0.1558, 0.031, 0.873], ["O", 0.9692, 0.2188, 0.7058], ["O", 0.6533, 0.794, 0.9052], ["O", 0.4693, 0.016, 0.8968], ["Zr", 0.5127, 0.7467, 0.8171], ["O", 0.1392, 0.34, 0.9011], ["Zr", 0.9935, 0.3329, 0.9341], ["O", 0.1742, 0.0785, 0.7058], ["O", 0.6724, 0.8506, 0.6599], ["O", 0.6952, 0.576, 0.8448], ["O", 0.4866, 0.9938, 0.66], ["Zr", 0.0978, 0.4132, 0.6899], ["O", 0.4251, 0.5095, 0.9031], ["O", 0.8724, 0.8815, 0.7104], ["O", 0.8588, 0.0258, 0.7681], ["Zr", 0.5667, 0.1798, 0.6829], ["O", 0.9343, 0.4427, 0.9036], ["O", 0.1522, 0.344, 0.9603], ["O", 0.0207, 0.4875, 0.6611], ["O", 0.3199, 0.9142, 0.7743], ["O", 0.3356, 0.2138, 0.8928], ["Zr", 0.9886, 0.6251, 0.7398], ["Tb", 0.0382, 0.6355, 0.8724], ["O", 0.7924, 0.5354, 0.7242], ["O", 0.8242, 0.7604, 0.779], ["O", 0.8715, 0.1644, 0.9048], ["O", 0.4289, 0.5843, 0.8463], ["O", 0.6964, 0.9781, 0.7207], ["Zr", 0.9486, 0.2258, 0.8647], ["O", 0.6353, 0.3813, 0.9054], ["O", 0.4192, 0.2539, 0.7581], ["Tb", 0.2997, 0.3218, 0.9318], ["O", 0.4858, 0.9031, 0.8272], ["O", 0.676, 0.3335, 0.9599], ["O", 0.3632, 0.686, 0.9555], ["Zr", 0.8211, 0.0288, 0.6838], ["O", 0.1774, 0.3305, 0.6591], ["Tb", 0.5066, 0.1806, 0.9314], ["Zr", 0.7489, 0.8327, 0.7468], ["O", 0.3233, 0.68, 0.66], ["O", 0.847, 0.6865, 0.6621], ["O", 0.6645, 0.8186, 0.9627], ["Zr", 0.6148, 0.3256, 0.7479], ["O", 0.1809, 0.7097, 0.8343], ["Zr", 0.1939, 0.8668, 0.8092], ["Zr", 0.5013, 0.0532, 0.8544], ["Zr", 0.5195, 0.6657, 0.9369], ["O", 0.4819, 0.9993, 0.9576], ["O", 0.5675, 0.7931, 0.7717], ["Zr", 0.8106, 0.488, 0.9308], ["O", 0.058, 0.4999, 0.7291], ["O", 0.1554, 0.8602, 0.6576], ["O", 0.6447, 0.1717, 0.7708], ["Tb", 0.1054, 0.5234, 0.8059], ["O", 0.7054, 0.247, 0.7168], ["O", 0.2932, 0.4638, 0.709], ["O", 0.8549, 0.1692, 0.9604], ["O", 0.9376, 0.3315, 0.7868], ["Tb", 0.5262, 0.3954, 0.8684], ["O", 0.849, 0.659, 0.9585], ["O", 0.1063, 0.8015, 0.7176], ["O", 0.8784, 0.6618, 0.902], ["O", 0.9769, 0.0102, 0.6581], ["O", 0.0193, 0.1049, 0.8482], ["Tb", 0.3175, 0.8353, 0.9277], ["O", 0.5328, 0.3394, 0.7054], ["Tb", 0.9306, 0.9685, 0.807], ["O", 0.7218, 0.4521, 0.7835], ["O", 0.1582, 0.8277, 0.9587], ["Tb", 0.4965, 0.6868, 0.684], ["Tb", 0.855, 0.2065, 0.7472], ["O", 0.9818, 0.9711, 0.959], ["Zr", 0.0036, 0.8277, 0.933], ["O", 0.4226, 0.0361, 0.7156], ["Tb", 0.7516, 0.296, 0.8123], ["Tb", 0.814, 0.9823, 0.9326], ["Zr", 0.2747, 0.5194, 0.876], ["Tb", 0.5108, 0.9529, 0.7507], ["O", 0.9024, 0.5063, 0.832], ["O", 0.0975, 0.4224, 0.8494], ["O", 0.3001, 0.0057, 0.8425], ["Zr", 0.8301, 0.6223, 0.8109], ["O", 0.9702, 0.4769, 0.959], ["O", 0.3939, 0.1859, 0.6581], ["O", 0.4887, 0.4962, 0.9594], ["O", 0.5976, 0.6487, 0.723], ["O", 0.1229, 0.9859, 0.7883], ["Tb", 0.3195, 0.29, 0.6877], ["Zr", 0.6922, 0.5235, 0.685], ["O", 0.2471, 0.6617, 0.8943], ["O", 0.1513, 0.8568, 0.9006], ["Tb", 0.3934, 0.594, 0.7483], ["O", 0.5633, 0.2489, 0.8424], ["O", 0.3969, 0.7582, 0.7207], ["Zr", 0.0331, 0.9004, 0.6856], ["O", 0.5192, 0.5149, 0.6617], ["O", 0.784, 0.1519, 0.6584], ["O", 0.6877, 0.3712, 0.6589], ["O", 0.0304, 0.6705, 0.7829], ["Tb", 0.2559, 0.047, 0.7481], ["O", 0.3213, 0.5954, 0.7918], ["Tb", 0.7838, 0.7729, 0.8712], ["O", 0.3419, 0.1797, 0.958], ["O", 0.7157, 0.8362, 0.8305], ["O", 0.9552, 0.9387, 0.9014], ["Tb", 0.3037, 0.8405, 0.6872]]}, "structure_after_r2scan": {"lattice_angstrom": [[9.567, 5.524, 0.0], [-9.567, 5.524, 0.0], [0.0, 0.0, 45.329]], "sites_fractional": [["Ga", 0.0033, 0.5013, 0.6214], ["Ga", 0.165, 0.8371, 0.6174], ["Ga", 0.9997, 0.006, 0.6174], ["Ga", 0.1672, 0.3333, 0.6187], ["Ga", 0.3304, 0.6695, 0.6191], ["Ga", 0.3424, 0.1677, 0.6189], ["Ga", 0.5023, 0.5031, 0.6194], ["Ga", 0.6697, 0.8385, 0.6186], ["Ga", 0.4992, 0.9992, 0.6191], ["Ga", 0.6712, 0.3426, 0.6179], ["Ga", 0.838, 0.6728, 0.6204], ["Ga", 0.8285, 0.1701, 0.6188], ["N", 0.1648, 0.6687, 0.605], ["N", 0.3346, 0.9998, 0.604], ["N", 0.1728, 0.1684, 0.6052], ["N", 0.335, 0.5033, 0.6056], ["N", 0.5008, 0.8343, 0.6048], ["N", 0.5036, 0.3399, 0.6043], ["N", 0.6696, 0.67, 0.6057], ["N", 0.833, 0.0055, 0.6041], ["N", 0.6626, 0.1708, 0.6048], ["N", 0.8404, 0.5073, 0.6056], ["N", 0.9984, 0.8378, 0.6044], ["N", 0.9997, 0.3337, 0.6053], ["Ga", 0.166, 0.6664, 0.562], ["Ga", 0.3338, 0.0001, 0.5615], ["Ga", 0.168, 0.1671, 0.5619], ["Ga", 0.334, 0.5007, 0.5622], ["Ga", 0.5, 0.8335, 0.5619], ["Ga", 0.5005, 0.3344, 0.5616], ["Ga", 0.6673, 0.667, 0.5622], ["Ga", 0.833, 0.0008, 0.5614], ["Ga", 0.6658, 0.167, 0.5618], ["Ga", 0.8352, 0.5016, 0.5623], ["Ga", 0.9992, 0.8334, 0.5616], ["Ga", 0.9998, 0.3336, 0.5622], ["N", 0.0, 0.5, 0.5476], ["N", 0.1667, 0.8333, 0.5476], ["N", 0.0, 0.0, 0.5476], ["N", 0.1667, 0.3333, 0.5476], ["N", 0.3333, 0.6667, 0.5476], ["N", 0.3333, 0.1667, 0.5476], ["N", 0.5, 0.5, 0.5476], ["N", 0.6667, 0.8333, 0.5476], ["N", 0.5, 0.0, 0.5476], ["N", 0.6667, 0.3333, 0.5476], ["N", 0.8333, 0.6667, 0.5476], ["N", 0.8333, 0.1667, 0.5476], ["Ga", 0.0, 0.5, 0.5044], ["Ga", 0.1667, 0.8333, 0.5044], ["Ga", 0.0, 0.0, 0.5044], ["Ga", 0.1667, 0.3333, 0.5044], ["Ga", 0.3333, 0.6667, 0.5044], ["Ga", 0.3333, 0.1667, 0.5044], ["Ga", 0.5, 0.5, 0.5044], ["Ga", 0.6667, 0.8333, 0.5044], ["Ga", 0.5, 0.0, 0.5044], ["Ga", 0.6667, 0.3333, 0.5044], ["Ga", 0.8333, 0.6667, 0.5044], ["Ga", 0.8333, 0.1667, 0.5044], ["N", 0.1667, 0.6667, 0.4903], ["N", 0.3333, 1.0, 0.4903], ["N", 0.1667, 0.1667, 0.4903], ["N", 0.3333, 0.5, 0.4903], ["N", 0.5, 0.8333, 0.4903], ["N", 0.5, 0.3333, 0.4903], ["N", 0.6667, 0.6667, 0.4903], ["N", 0.8333, 1.0, 0.4903], ["N", 0.6667, 0.1667, 0.4903], ["N", 0.8333, 0.5, 0.4903], ["N", 0.0, 0.8333, 0.4903], ["N", 1.0, 0.3333, 0.4903], ["Ga", 0.1667, 0.6667, 0.4471], ["Ga", 0.3333, 1.0, 0.4471], ["Ga", 0.1667, 0.1667, 0.4471], ["Ga", 0.3333, 0.5, 0.4471], ["Ga", 0.5, 0.8333, 0.4471], ["Ga", 0.5, 0.3333, 0.4471], ["Ga", 0.6667, 0.6667, 0.4471], ["Ga", 0.8333, 1.0, 0.4471], ["Ga", 0.6667, 0.1667, 0.4471], ["Ga", 0.8333, 0.5, 0.4471], ["Ga", 0.0, 0.8333, 0.4471], ["Ga", 1.0, 0.3333, 0.4471], ["N", 0.0, 0.5, 0.433], ["N", 0.1667, 0.8333, 0.433], ["N", 0.0, 0.0, 0.433], ["N", 0.1667, 0.3333, 0.433], ["N", 0.3333, 0.6667, 0.433], ["N", 0.3333, 0.1667, 0.433], ["N", 0.5, 0.5, 0.433], ["N", 0.6667, 0.8333, 0.433], ["N", 0.5, 0.0, 0.433], ["N", 0.6667, 0.3333, 0.433], ["N", 0.8333, 0.6667, 0.433], ["N", 0.8333, 0.1667, 0.433], ["Ga", 0.0, 0.5, 0.3898], ["Ga", 0.1667, 0.8333, 0.3898], ["Ga", 0.0, 0.0, 0.3898], ["Ga", 0.1667, 0.3333, 0.3898], ["Ga", 0.3333, 0.6667, 0.3898], ["Ga", 0.3333, 0.1667, 0.3898], ["Ga", 0.5, 0.5, 0.3898], ["Ga", 0.6667, 0.8333, 0.3898], ["Ga", 0.5, 0.0, 0.3898], ["Ga", 0.6667, 0.3333, 0.3898], ["Ga", 0.8333, 0.6667, 0.3898], ["Ga", 0.8333, 0.1667, 0.3898], ["N", 0.1667, 0.6667, 0.3757], ["N", 0.3333, 1.0, 0.3757], ["N", 0.1667, 0.1667, 0.3757], ["N", 0.3333, 0.5, 0.3757], ["N", 0.5, 0.8333, 0.3757], ["N", 0.5, 0.3333, 0.3757], ["N", 0.6667, 0.6667, 0.3757], ["N", 0.8333, 1.0, 0.3757], ["N", 0.6667, 0.1667, 0.3757], ["N", 0.8333, 0.5, 0.3757], ["N", 0.0, 0.8333, 0.3757], ["N", 1.0, 0.3333, 0.3757], ["H", 0.3333, 1.0, 0.3532], ["H", 0.1667, 0.1667, 0.3532], ["H", 0.3333, 0.5, 0.3532], ["H", 0.5, 0.8333, 0.3532], ["H", 0.6667, 0.6667, 0.3532], ["H", 0.6667, 0.1667, 0.3532], ["H", 0.8333, 0.5, 0.3532], ["H", 0.0, 0.8333, 0.3532], ["H", 1.0, 0.3333, 0.3532], ["Ga", 0.9958, 0.4963, 0.9996], ["Ga", 0.1659, 0.8312, 1.0], ["Ga", 0.9981, 0.9954, 0.9998], ["Ga", 0.1626, 0.3326, 0.0011], ["Ga", 0.3355, 0.6658, 0.9981], ["Ga", 0.3324, 0.1636, 0.9992], ["Ga", 0.4992, 0.495, 0.0008], ["Ga", 0.6653, 0.83, 0.0031], ["Ga", 0.4977, 0.9974, 0.9981], ["Ga", 0.6672, 0.3301, 0.0005], ["Ga", 0.8332, 0.6633, 0.0], ["Ga", 0.8334, 0.1651, 0.0008], ["N", 0.1671, 0.663, 0.0126], ["N", 0.3316, 0.9978, 0.0138], ["N", 0.165, 0.1647, 0.0133], ["N", 0.333, 0.4995, 0.0138], ["N", 0.4974, 0.8319, 0.0141], ["N", 0.4994, 0.3295, 0.0142], ["N", 0.6666, 0.6616, 0.0146], ["N", 0.8338, 0.9981, 0.0147], ["N", 0.6648, 0.1621, 0.0138], ["N", 0.8321, 0.4979, 0.0146], ["N", 0.9992, 0.8299, 0.0143], ["N", 0.9978, 0.3328, 0.0151], ["Ga", 0.167, 0.666, 0.0565], ["Ga", 0.3334, 1.0, 0.0568], ["Ga", 0.1667, 0.1663, 0.0568], ["Ga", 0.3334, 0.5007, 0.057], ["Ga", 0.4988, 0.8335, 0.0571], ["Ga", 0.4999, 0.3327, 0.0571], ["Ga", 0.667, 0.6655, 0.0575], ["Ga", 0.8341, 0.0004, 0.0575], ["Ga", 0.666, 0.1656, 0.0569], ["Ga", 0.8333, 0.4998, 0.0573], ["Ga", 0.9999, 0.8329, 0.0572], ["Ga", 0.9996, 0.3336, 0.0576], ["N", 0.0, 0.5, 0.0714], ["N", 0.1667, 0.8333, 0.0714], ["N", 0.0, 0.0, 0.0714], ["N", 0.1667, 0.3333, 0.0714], ["N", 0.3333, 0.6667, 0.0714], ["N", 0.3333, 0.1667, 0.0714], ["N", 0.5, 0.5, 0.0714], ["N", 0.6667, 0.8333, 0.0714], ["N", 0.5, 0.0, 0.0714], ["N", 0.6667, 0.3333, 0.0714], ["N", 0.8333, 0.6667, 0.0714], ["N", 0.8333, 0.1667, 0.0714], ["Ga", 0.0, 0.5, 0.1146], ["Ga", 0.1667, 0.8333, 0.1146], ["Ga", 0.0, 0.0, 0.1146], ["Ga", 0.1667, 0.3333, 0.1146], ["Ga", 0.3333, 0.6667, 0.1146], ["Ga", 0.3333, 0.1667, 0.1146], ["Ga", 0.5, 0.5, 0.1146], ["Ga", 0.6667, 0.8333, 0.1146], ["Ga", 0.5, 0.0, 0.1146], ["Ga", 0.6667, 0.3333, 0.1146], ["Ga", 0.8333, 0.6667, 0.1146], ["Ga", 0.8333, 0.1667, 0.1146], ["N", 0.1667, 0.6667, 0.1287], ["N", 0.3333, 1.0, 0.1287], ["N", 0.1667, 0.1667, 0.1287], ["N", 0.3333, 0.5, 0.1287], ["N", 0.5, 0.8333, 0.1287], ["N", 0.5, 0.3333, 0.1287], ["N", 0.6667, 0.6667, 0.1287], ["N", 0.8333, 1.0, 0.1287], ["N", 0.6667, 0.1667, 0.1287], ["N", 0.8333, 0.5, 0.1287], ["N", 0.0, 0.8333, 0.1287], ["N", 1.0, 0.3333, 0.1287], ["Ga", 0.1667, 0.6667, 0.1719], ["Ga", 0.3333, 1.0, 0.1719], ["Ga", 0.1667, 0.1667, 0.1719], ["Ga", 0.3333, 0.5, 0.1719], ["Ga", 0.5, 0.8333, 0.1719], ["Ga", 0.5, 0.3333, 0.1719], ["Ga", 0.6667, 0.6667, 0.1719], ["Ga", 0.8333, 1.0, 0.1719], ["Ga", 0.6667, 0.1667, 0.1719], ["Ga", 0.8333, 0.5, 0.1719], ["Ga", 0.0, 0.8333, 0.1719], ["Ga", 1.0, 0.3333, 0.1719], ["N", 0.0, 0.5, 0.186], ["N", 0.1667, 0.8333, 0.186], ["N", 0.0, 0.0, 0.186], ["N", 0.1667, 0.3333, 0.186], ["N", 0.3333, 0.6667, 0.186], ["N", 0.3333, 0.1667, 0.186], ["N", 0.5, 0.5, 0.186], ["N", 0.6667, 0.8333, 0.186], ["N", 0.5, 0.0, 0.186], ["N", 0.6667, 0.3333, 0.186], ["N", 0.8333, 0.6667, 0.186], ["N", 0.8333, 0.1667, 0.186], ["Ga", 0.0, 0.5, 0.2292], ["Ga", 0.1667, 0.8333, 0.2292], ["Ga", 0.0, 0.0, 0.2292], ["Ga", 0.1667, 0.3333, 0.2292], ["Ga", 0.3333, 0.6667, 0.2292], ["Ga", 0.3333, 0.1667, 0.2292], ["Ga", 0.5, 0.5, 0.2292], ["Ga", 0.6667, 0.8333, 0.2292], ["Ga", 0.5, 0.0, 0.2292], ["Ga", 0.6667, 0.3333, 0.2292], ["Ga", 0.8333, 0.6667, 0.2292], ["Ga", 0.8333, 0.1667, 0.2292], ["N", 0.1667, 0.6667, 0.2433], ["N", 0.3333, 1.0, 0.2433], ["N", 0.1667, 0.1667, 0.2433], ["N", 0.3333, 0.5, 0.2433], ["N", 0.5, 0.8333, 0.2433], ["N", 0.5, 0.3333, 0.2433], ["N", 0.6667, 0.6667, 0.2433], ["N", 0.8333, 1.0, 0.2433], ["N", 0.6667, 0.1667, 0.2433], ["N", 0.8333, 0.5, 0.2433], ["N", 0.0, 0.8333, 0.2433], ["N", 1.0, 0.3333, 0.2433], ["H", 0.3333, 1.0, 0.2658], ["H", 0.1667, 0.1667, 0.2658], ["H", 0.3333, 0.5, 0.2658], ["H", 0.5, 0.8333, 0.2658], ["H", 0.6667, 0.6667, 0.2658], ["H", 0.6667, 0.1667, 0.2658], ["H", 0.8333, 0.5, 0.2658], ["H", 0.0, 0.8333, 0.2658], ["H", 1.0, 0.3333, 0.2658], ["O", 0.7546, 0.1499, 0.8479], ["O", 0.9805, 0.8009, 0.8378], ["Tb", 0.1564, 0.0235, 0.8727], ["O", 0.971, 0.2112, 0.7059], ["O", 0.652, 0.7877, 0.9053], ["O", 0.4703, 0.0088, 0.8969], ["Zr", 0.5113, 0.7353, 0.817], ["O", 0.1345, 0.332, 0.9009], ["Zr", 0.99, 0.3277, 0.9342], ["O", 0.1729, 0.0707, 0.7062], ["O", 0.6741, 0.8483, 0.6595], ["O", 0.6986, 0.5689, 0.8449], ["O", 0.4879, 0.9924, 0.6601], ["Zr", 0.094, 0.4066, 0.6899], ["O", 0.4201, 0.504, 0.9036], ["O", 0.8711, 0.8742, 0.7101], ["O", 0.8581, 0.0186, 0.7677], ["Zr", 0.5668, 0.1776, 0.683], ["O", 0.9293, 0.436, 0.9037], ["O", 0.1491, 0.3404, 0.9605], ["O", 0.0213, 0.4871, 0.6613], ["O", 0.32, 0.9063, 0.7748], ["O", 0.3341, 0.2057, 0.8936], ["Zr", 0.9854, 0.6182, 0.7401], ["Tb", 0.0363, 0.6291, 0.8723], ["O", 0.79, 0.5293, 0.7244], ["O", 0.8285, 0.7547, 0.7783], ["O", 0.8676, 0.1591, 0.9049], ["O", 0.4296, 0.573, 0.8468], ["O", 0.6952, 0.9691, 0.7204], ["Zr", 0.9461, 0.2186, 0.865], ["O", 0.6318, 0.3814, 0.9055], ["O", 0.4203, 0.2508, 0.7586], ["Tb", 0.2972, 0.3168, 0.9321], ["O", 0.4875, 0.893, 0.8275], ["O", 0.6736, 0.3295, 0.9599], ["O", 0.3616, 0.6811, 0.956], ["Zr", 0.8221, 0.0241, 0.6837], ["O", 0.175, 0.3265, 0.659], ["Tb", 0.5032, 0.1764, 0.9308], ["Zr", 0.7498, 0.8264, 0.7466], ["O", 0.3257, 0.6802, 0.6598], ["O", 0.8438, 0.6812, 0.6622], ["O", 0.6607, 0.8134, 0.9629], ["Zr", 0.6149, 0.3206, 0.7479], ["O", 0.1834, 0.7015, 0.8344], ["Zr", 0.1952, 0.8598, 0.8098], ["Zr", 0.5062, 0.0456, 0.8547], ["Zr", 0.5171, 0.6606, 0.9369], ["O", 0.4807, 0.9964, 0.9579], ["O", 0.5682, 0.7837, 0.7716], ["Zr", 0.8071, 0.4836, 0.9307], ["O", 0.0476, 0.4863, 0.73], ["O", 0.1537, 0.8547, 0.6576], ["O", 0.6447, 0.1674, 0.7706], ["Tb", 0.1049, 0.5153, 0.8054], ["O", 0.7054, 0.2416, 0.7165], ["O", 0.2885, 0.4583, 0.7088], ["O", 0.8532, 0.1651, 0.9606], ["O", 0.9355, 0.3181, 0.7882], ["Tb", 0.5214, 0.3896, 0.8674], ["O", 0.8471, 0.6556, 0.9587], ["O", 0.1043, 0.7936, 0.7177], ["O", 0.8782, 0.6576, 0.9023], ["O", 0.9789, 0.0066, 0.6583], ["O", 0.0149, 0.0963, 0.8487], ["Tb", 0.3165, 0.8301, 0.9278], ["O", 0.5315, 0.3347, 0.7055], ["Tb", 0.9311, 0.9631, 0.8069], ["O", 0.7214, 0.4475, 0.7835], ["O", 0.1574, 0.8241, 0.959], ["Tb", 0.4981, 0.6857, 0.684], ["Tb", 0.8557, 0.2023, 0.7472], ["O", 0.9818, 0.967, 0.9593], ["Zr", 0.0028, 0.8227, 0.9332], ["O", 0.4243, 0.0319, 0.7163], ["Tb", 0.7486, 0.2888, 0.8127], ["Tb", 0.8131, 0.9767, 0.9326], ["Zr", 0.2714, 0.5116, 0.8759], ["Tb", 0.511, 0.9452, 0.7512], ["O", 0.9031, 0.4996, 0.8317], ["O", 0.0953, 0.4145, 0.8493], ["O", 0.3027, 0.9968, 0.8429], ["Zr", 0.832, 0.6171, 0.8107], ["O", 0.9686, 0.4732, 0.9591], ["O", 0.3914, 0.1812, 0.6581], ["O", 0.4877, 0.4924, 0.9597], ["O", 0.5991, 0.6398, 0.7225], ["O", 0.126, 0.9821, 0.7894], ["Tb", 0.3151, 0.2832, 0.6881], ["Zr", 0.6889, 0.5212, 0.6857], ["O", 0.2432, 0.6526, 0.8947], ["O", 0.15, 0.8504, 0.9009], ["Tb", 0.3944, 0.5839, 0.7482], ["O", 0.5604, 0.2406, 0.8429], ["O", 0.3952, 0.7503, 0.7213], ["Zr", 0.0321, 0.8936, 0.6857], ["O", 0.5167, 0.5112, 0.6617], ["O", 0.7887, 0.1508, 0.6586], ["O", 0.6857, 0.3683, 0.6592], ["O", 0.0308, 0.6632, 0.7831], ["Tb", 0.2564, 0.0414, 0.7488], ["O", 0.3235, 0.5859, 0.7923], ["Tb", 0.7844, 0.767, 0.8711], ["O", 0.34, 0.1749, 0.9585], ["O", 0.716, 0.8238, 0.8295], ["O", 0.9551, 0.9335, 0.9018], ["Tb", 0.3035, 0.837, 0.6876]]}, "definitions": "The barrier for holes is the channel's valence edge less the insulator's, and that for electrons is the insulator's conduction edge less the channel's. By our own rule, the glass's valence edge passes over one filled level for every 20 anions, which in oxides usually puts it 0.2 to 0.7 eV under the highest, and with nitrogen can put it further. Its conduction edge passes over up to as many empty levels that are spread over fewer than ten atoms.", "run_times": ["r²SCAN and HSE06 on the channel's crystal in our DFT code (4 atoms): 11 s on 16 vCPUs (Intel Xeon).", "melt, quench and vibrations of the glass with PET-MAD, 6 runs (99 atoms): 1,735 to 2,112 s each on 4 vCPUs (AMD EPYC).", "r²SCAN relaxation of the glass in our DFT code, 6 runs (99 atoms): 148 to 785 s each on 16 vCPUs (AMD EPYC).", "levels of the glass in our DFT code, once with HSE06 and twice with dielectric-dependent PBE0, 6 runs (99 atoms): 229 to 512 s each on 16 vCPUs (AMD EPYC, Intel Xeon).", "melt and quench of the insulator on the channel with PET-MAD, 10 runs (276 atoms): 884 to 5,832 s each on 16 vCPUs (AMD EPYC, Intel Xeon).", "r²SCAN relaxation of the stack in our DFT code, 10 runs (366 atoms): 311 to 855 s each on 16 vCPUs (AMD EPYC, Intel Xeon)."]}